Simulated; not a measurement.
{"formula": "Zn3BeTe4", "space_group": "I-42m", "property": "point defect", "of": {"defect": "Li on Zn's site", "site": ["Zn", "2a", 0, 0, 0]}, "method": {"name": "r²SCAN+rVV10 supercell at one k-point, searched from several starting structures in PBEsol, corrected for its size, and set against HSE06's band edges", "program": "VASP 6.6.1, with our DFT code for the band edges and the permittivity, and pydefect 0.10.1 for the correction", "known_error": "Twenty-four acceptors' levels were 0.26 eV from measured ones on average, and mostly too deep; formation energies were 0.5 eV off for Schottky and Frenkel pairs, nearly all in halides, and a like calculation of neutral oxygen vacancies was 0.8 eV off."}, "notes": ["The remaining notes are on the crystal's structure and ground state.", "The gap in r²SCAN+rVV10 is typically 20 to 30% too narrow, by our tests.", "With spin–orbit coupling a gap in r²SCAN+rVV10 is usually too narrow, so it needn't be nearer the real one than the gap without."], "caution": "Some of these results are doubtful; see the notes after them.", "values": {"host_band_gap_eV": 2.78, "stable_charges": [0, -1], "transition_levels": [{"charges": "0/-1", "above_valence_band_eV": 0.07, "below_conduction_band_eV": 2.72, "kind": "shallow acceptor"}], "formation_energy_with_fermi_level_at_valence_band_top_eV": {"0": 0.88, "-1": 0.95}, "formation_energy_with_fermi_level_in_mid_gap_eV": -0.44, "growth_for_these_energies": {"favours_the_defect": "most", "chemical_potentials_from_elements_at_0_K_eV": {"Li": -1.77, "Zn": -1.07}, "in_equilibrium_with": ["the phases into which the crystal would decompose, in its place", "elemental Te", "solid ZnTe from the Materials Project", "solid Li₂Te from the Materials Project"]}}, "structure": {"cell": {"a": 5.972, "c": 11.918}, "sites": [["Zn", "2a", 0, 0, 0], ["Zn", "4d", 0, 0.5, 0.25], ["Be", "2b", 0, 0, 0.5], ["Te", "8i", 0.2368, 0.2368, 0.3802]], "relaxed_in": "r²SCAN+rVV10", "starting_structure": "a calculated one from the Alexandria database"}, "ground_state": {"method": "r²SCAN+rVV10", "program": "our DFT code", "energy_above_hull_meV_per_atom": 6, "magnetic_order": "none"}, "notes_on_the_results": {"notes": ["Charges from +1 to −1 were calculated, in a supercell of 48 atoms whose images lie 11.2 Å apart. There, at one mean-value k-point, away from Γ, VASP relaxed nine defect structures with PBEsol, and then, with r²SCAN+rVV10, the best at each charge that the defect held. A relaxation stops, often at its first step in the second functional, once it is predicted to gain under 4 meV more in the first or 8 meV in the second, and that gain is counted. One that runs out of steps may have up to 50 meV left. The size correction (after Kumagai and Oba) uses a static permittivity of 9.8 to 9.9 by axis. Of two sites it is on the one that is lowest at a charge of −1, by 0.09 eV in PBEsol. Its other charges were started only there, and on another site its levels may differ.", "Aligned by the mean electrostatic potential, HSE06's valence-band top lies 0.26 eV below r²SCAN+rVV10's, and its conduction-band bottom 0.23 eV above r²SCAN+rVV10's, whose gap is 2.29 eV with the supercell's settings. These values leave out spin–orbit coupling, which narrows the ground state's gap by 0.27 eV. Unless it is said below, a deep level stays put while those edges move, so its depth changes by that edge's shift.", "The level (0/−1) is shallow: no deeper state of its hole was found by a search that began in PBEsol, and a hydrogen-like model with a calculated band mass of 0.48 free-electron masses binds it by roughly 0.067 eV.", "At a charge of −1, it has 4 Te at 2.67 Å, where Zn had 4 Te at 2.64 Å.", "These energies put the crystal 6 meV per atom above its competing phases of other formulas, which is within the functional's error, so it is taken as level with them, which narrows the chemical potentials' range or fixes them.", "With the Fermi level less than 1.84 eV below the conduction-band bottom its energy is below zero, so it would form until it had pushed the Fermi level back.", "Only the nearest neighbours are listed, so longer bonds may be left out. HSE06 often makes so wide a gap too narrow, by a few tenths of an eV or, in the widest, by over 2 eV, so levels may lie further from one edge or both than is given, and one just inside the true gap may be missed. The edges' error also passes into the formation energies of charged states, and of those with a shallow or localised carrier."]}, "run_times": {"this_property": ["Our DFT code, r²SCAN single point, 2 runs (8 atoms): 8 s (200 k-points) and 13 s (75 k-points) on 4 vCPUs.", "Our DFT code, r²SCAN single point with band energies, 2 runs (8 atoms, 75 k-points): 8 s (bands at 25 k-points) and 21 s (bands at 49 k-points) on 4 vCPUs.", "Our DFT code, HSE06 single point with band energies (8 atoms, 75 k-points, bands at 4 k-points): 79 s on 16 vCPUs (AMD EPYC).", "Our DFT code, r²SCAN single point with band energies (8 atoms, 5×5×5 k-mesh, bands at 4 k-points): 10 s on 4 vCPUs (AMD EPYC).", "Our DFT code, r²SCAN DFPT Γ-point phonons, permittivity and Born charges with their ground state (8 atoms, 75 k-points, 7×7×7 k-mesh for the density and further k-points of its own for the field's response): 51 s on 16 vCPUs (AMD EPYC).", "pydefect, finite-size charge corrections, 8 runs: 2 s each on 4 vCPUs (AMD EPYC), summing to 16 s.", "Its runs, timed or not, include those on the perfect crystal, and any on an element, but not those behind its hull of competing phases."]}}